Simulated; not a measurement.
{"series": "Core levels after adsorption of oxidants on bare cubic TaN(100), distorted", "what_changes": "the oxidant", "about": "These values are gathered from the members' own records, and the series may have further members that aren't given here. A pair of members is compared in the methods that have both. The methods disagree on it if two put it in opposite orders, each by more than any stated margin, and it's otherwise too close to tell if one is within that margin. Signs are counted likewise. A percentage is null where the mean size is within the margin. Agreement between methods doesn't show that they're right.", "quantities": [{"quantity": "O 1s binding energy from the Fermi level, in eV", "methods_and_checks": ["Plane-wave PAW DFT in VASP 6.6.1, as the difference of total energies with and without a core hole, corrected on a surface for the hole's periodic images. Each functional takes the same structure, which r²SCAN+rVV10 in our DFT code relaxed, mostly from a learned potential's proposal. Each element's binding energies are tied to one measured line, so the functionals' agreement on their size shows little, and it's their changes between members that test them. The runs have a frozen core, and on our test molecules r²SCAN's 2p shifts of Al, Si, P and S were on average 6 to 7% larger than all-electron PySCF's, by up to 0.6 eV, and some metals' were off by as large a share or more. A small shift whose initial- and final-state parts nearly cancel can be off by a larger one. A member with unlike atoms of an element gives the sort that its note names. Unless the quantity names an element, that atom can be of another element from one member to the next, as the one that binds comes first. Outside metals each face has its own zero, its vacuum level, so a change of binding energy between faces includes that of their potentials, and spectra wouldn't show it as it stands. Members can differ in their site and coverage, and their own records have the known errors."], "members": [{"member": "H2O", "note": "1s of O in H2O, bonded to 2 H, and to Ta of the surface; its own record has a doubt; its sort is unchecked against measurements. Here the slab is probably too thin or too distorted, so Ta's lines may be off by 0.8 eV, which can be most of a shift, and others are less sure.", "r²SCAN": 534.62, "RPBE": 534.44, "PBEsol": 534.44}, {"member": "H2O2", "note": "1s of O in H2O2, bonded to H and O, and to Ta of the surface; its own record has a doubt; its sort is unchecked against measurements. Here the slab is probably too thin or too distorted, so Ta's lines may be off by 0.8 eV, which can be most of a shift, and others are less sure.", "r²SCAN": 533.8, "RPBE": 533.63, "PBEsol": 533.73}, {"member": "O2", "note": "1s of O in O2, bonded to O, and to Ta of the surface; its own record has a doubt; its sort is unchecked against measurements. Here the slab is probably too thin or too distorted, so Ta's lines may be off by 0.8 eV, which can be most of a shift, and others are less sure.", "r²SCAN": 530.89, "RPBE": 530.87, "PBEsol": 531.0}, {"member": "O3", "note": "1s of O in O3, bonded to O, and to Ta of the surface; its own record has a doubt; its sort is unchecked against measurements. Here the slab is probably too thin or too distorted, so Ta's lines may be off by 0.8 eV, which can be most of a shift, and others are less sure.", "r²SCAN": 531.28, "RPBE": 531.21, "PBEsol": 531.35}, {"member": "N2O", "note": "1s of O in N2O, bonded to N, and to Ta of the surface; its own record has a doubt; its sort is unchecked against measurements. Here the slab is probably too thin or too distorted, so Ta's lines may be off by 0.8 eV, which can be most of a shift, and others are less sure.", "r²SCAN": 530.8, "RPBE": 530.83, "PBEsol": 530.98}, {"member": "CO2", "note": "1s of O in CO2, bonded to C, and to Ta of the surface; its own record has a doubt; its sort is unchecked against measurements. Here the slab is probably too thin or too distorted, so Ta's lines may be off by 0.8 eV, which can be most of a shift, and others are less sure.", "r²SCAN": 531.14, "RPBE": 531.13, "PBEsol": 531.24}], "agreement": {"margin": 0.1, "all methods": {"on_each_member's_sign": {"agree": 6, "disagree": 0}, "on_each_pair's_order": {"agree": 13, "disagree": 0, "too_close_to_tell": 2}}, "RPBE against r²SCAN": {"on_each_member's_sign": {"agree": 6, "disagree": 0}, "on_each_pair's_order": {"agree": 13, "disagree": 0, "too_close_to_tell": 2}, "mean_difference": -0.07, "mean_absolute_difference_as_percent_of_the_mean_size": 0.0, "mean_absolute_difference_in_changes_between_members_as_percent_of_their_mean_size": 5.6}, "PBEsol against r²SCAN": {"on_each_member's_sign": {"agree": 6, "disagree": 0}, "on_each_pair's_order": {"agree": 14, "disagree": 0, "too_close_to_tell": 1}, "mean_difference": 0.035, "mean_absolute_difference_as_percent_of_the_mean_size": 0.0, "mean_absolute_difference_in_changes_between_members_as_percent_of_their_mean_size": 8.5}}}, {"quantity": "shift of the named atom's line from the free molecule's, in eV", "methods_and_checks": ["Plane-wave PAW DFT in VASP 6.6.1, as the difference of total energies with and without a core hole, corrected on a surface for the hole's periodic images. Each functional takes the same structure, which r²SCAN+rVV10 in our DFT code relaxed, mostly from a learned potential's proposal. Each element's binding energies are tied to one measured line, so the functionals' agreement on their size shows little, and it's their changes between members that test them. The runs have a frozen core, and on our test molecules r²SCAN's 2p shifts of Al, Si, P and S were on average 6 to 7% larger than all-electron PySCF's, by up to 0.6 eV, and some metals' were off by as large a share or more. A small shift whose initial- and final-state parts nearly cancel can be off by a larger one. A member with unlike atoms of an element gives the sort that its note names. Unless the quantity names an element, that atom can be of another element from one member to the next, as the one that binds comes first. Outside metals each face has its own zero, its vacuum level, so a change of binding energy between faces includes that of their potentials, and spectra wouldn't show it as it stands. Members can differ in their site and coverage, and their own records have the known errors."], "members": [{"member": "H2O", "note": "1s of O in H2O, bonded to 2 H, and to Ta of the surface; counted from free H2O's O bonded to 2 H; its own record has a doubt; its sort is unchecked against measurements. Here the slab is probably too thin or too distorted, so Ta's lines may be off by 0.8 eV, which can be most of a shift, and others are less sure.", "r²SCAN": -2.0, "RPBE": -2.28, "PBEsol": -1.97}, {"member": "H2O2", "note": "1s of O in H2O2, bonded to H and O, and to Ta of the surface; counted from free H2O2's O bonded to H and O; its own record has a doubt; its sort is unchecked against measurements. Here the slab is probably too thin or too distorted, so Ta's lines may be off by 0.8 eV, which can be most of a shift, and others are less sure.", "r²SCAN": -3.79, "RPBE": -4.04, "PBEsol": -3.75}, {"member": "O3", "note": "1s of O in O3, bonded to O, and to Ta of the surface; counted from free O3's O bonded to O; its own record has a doubt; its sort is unchecked against measurements. Here the slab is probably too thin or too distorted, so Ta's lines may be off by 0.8 eV, which can be most of a shift, and others are less sure.", "r²SCAN": -7.19, "RPBE": -7.18, "PBEsol": -6.94}, {"member": "N2O", "note": "1s of O in N2O, bonded to N, and to Ta of the surface; counted from free N2O's O bonded to N; its own record has a doubt; its sort is unchecked against measurements. Here the slab is probably too thin or too distorted, so Ta's lines may be off by 0.8 eV, which can be most of a shift, and others are less sure.", "r²SCAN": -7.72, "RPBE": -7.63, "PBEsol": -7.36}, {"member": "CO2", "note": "1s of O in CO2, bonded to C, and to Ta of the surface; counted from free CO2's O bonded to C; its own record has a doubt; its sort is unchecked against measurements. Here the slab is probably too thin or too distorted, so Ta's lines may be off by 0.8 eV, which can be most of a shift, and others are less sure.", "r²SCAN": -7.02, "RPBE": -6.95, "PBEsol": -6.69}], "agreement": {"margin": 0.1, "all methods": {"on_each_member's_sign": {"agree": 5, "disagree": 0}, "on_each_pair's_order": {"agree": 10, "disagree": 0}}, "RPBE against r²SCAN": {"on_each_member's_sign": {"agree": 5, "disagree": 0}, "on_each_pair's_order": {"agree": 10, "disagree": 0}, "mean_difference": -0.072, "mean_absolute_difference_as_percent_of_the_mean_size": 2.5, "mean_absolute_difference_in_changes_between_members_as_percent_of_their_mean_size": 7.1}, "PBEsol against r²SCAN": {"on_each_member's_sign": {"agree": 5, "disagree": 0}, "on_each_pair's_order": {"agree": 10, "disagree": 0}, "mean_difference": 0.202, "mean_absolute_difference_as_percent_of_the_mean_size": 3.6, "mean_absolute_difference_in_changes_between_members_as_percent_of_their_mean_size": 6.4}}}, {"quantity": "shift from the substrate's own line, of a surface atom that the species has changed, in eV", "methods_and_checks": ["Plane-wave PAW DFT in VASP 6.6.1, as the difference of total energies with and without a core hole, corrected on a surface for the hole's periodic images. Each functional takes the same structure, which r²SCAN+rVV10 in our DFT code relaxed, mostly from a learned potential's proposal. Each element's binding energies are tied to one measured line, so the functionals' agreement on their size shows little, and it's their changes between members that test them. The runs have a frozen core, and on our test molecules r²SCAN's 2p shifts of Al, Si, P and S were on average 6 to 7% larger than all-electron PySCF's, by up to 0.6 eV, and some metals' were off by as large a share or more. A small shift whose initial- and final-state parts nearly cancel can be off by a larger one. A member with unlike atoms of an element gives the sort that its note names. Unless the quantity names an element, that atom can be of another element from one member to the next, as the one that binds comes first. Outside metals each face has its own zero, its vacuum level, so a change of binding energy between faces includes that of their potentials, and spectra wouldn't show it as it stands. Members can differ in their site and coverage, and their own records have the known errors."], "members": [{"member": "H2O", "note": "4f7/2 of surface Ta bonded to 5 N, and to O of the species; its own record has a doubt; its sort is unchecked against measurements. Here the slab is probably too thin or too distorted, so Ta's lines may be off by 0.8 eV, which can be most of a shift, and others are less sure.", "r²SCAN": -0.11, "RPBE": -0.14, "PBEsol": -0.14}, {"member": "H2O2", "note": "4f7/2 of surface Ta bonded to 5 N, and to O of the species; its own record has a doubt; its sort is unchecked against measurements. Here the slab is probably too thin or too distorted, so Ta's lines may be off by 0.8 eV, which can be most of a shift, and others are less sure.", "r²SCAN": -0.14, "RPBE": -0.17, "PBEsol": -0.18}, {"member": "O2", "note": "4f7/2 of surface Ta bonded to 5 N, and to O of the species; its own record has a doubt; its sort is unchecked against measurements. Here the slab is probably too thin or too distorted, so Ta's lines may be off by 0.8 eV, which can be most of a shift, and others are less sure.", "r²SCAN": -0.09, "RPBE": -0.16, "PBEsol": -0.18}, {"member": "O3", "note": "4f7/2 of surface Ta bonded to 5 N, and to O of the species; its own record has a doubt; its sort is unchecked against measurements. Here the slab is probably too thin or too distorted, so Ta's lines may be off by 0.8 eV, which can be most of a shift, and others are less sure.", "r²SCAN": -0.02, "RPBE": -0.1, "PBEsol": -0.12}, {"member": "N2O", "note": "4f7/2 of surface Ta bonded to 5 N, and to N of the species; its own record has a doubt; its sort is unchecked against measurements. Here the slab is probably too thin or too distorted, so Ta's lines may be off by 0.8 eV, which can be most of a shift, and others are less sure.", "r²SCAN": 0.3, "RPBE": 0.2, "PBEsol": 0.18}, {"member": "CO2", "note": "4f7/2 of surface Ta bonded to 4 N, and to O and C of the species; its own record has a doubt; its sort is unchecked against measurements. Here the slab is probably too thin or too distorted, so Ta's lines may be off by 0.8 eV, which can be most of a shift, and others are less sure.", "r²SCAN": -0.15, "RPBE": -0.23, "PBEsol": -0.25}], "agreement": {"margin": 0.1, "all methods": {"on_each_member's_sign": {"agree": 4, "disagree": 0, "too_close_to_tell": 2}, "on_each_pair's_order": {"agree": 6, "disagree": 0, "too_close_to_tell": 9}}, "RPBE against r²SCAN": {"on_each_member's_sign": {"agree": 4, "disagree": 0, "too_close_to_tell": 2}, "on_each_pair's_order": {"agree": 6, "disagree": 0, "too_close_to_tell": 9}, "mean_difference": -0.065, "mean_absolute_difference_as_percent_of_the_mean_size": 48.1, "mean_absolute_difference_in_changes_between_members_as_percent_of_their_mean_size": 19.4}, "PBEsol against r²SCAN": {"on_each_member's_sign": {"agree": 4, "disagree": 0, "too_close_to_tell": 2}, "on_each_pair's_order": {"agree": 6, "disagree": 0, "too_close_to_tell": 9}, "mean_difference": -0.08, "mean_absolute_difference_as_percent_of_the_mean_size": 59.3, "mean_absolute_difference_in_changes_between_members_as_percent_of_their_mean_size": 24.3}}}]}